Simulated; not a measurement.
{"formula": "Lu2Sn2O7", "space_group": "Fd-3m", "property": "point defect", "of": {"defect": "O vacancy", "site": ["O", "48f", 0.4098, 0.125, 0.125]}, "method": {"name": "DD-RSH-CAM supercell at one k-point, with the atoms held where r²SCAN left them after a search in PBEsol, and corrected for its size", "program": "VASP 6.6.1, with our DFT code for the band gap and the permittivities, and pydefect 0.10.1 for the correction", "known_error": "Seven anion vacancies' levels were 0.2 eV from measured ones on average."}, "notes": ["Charges from +2 to 0 were calculated, in a supercell of 88 atoms whose images lie 10.3 Å apart. There, at one mean-value k-point, away from Γ, VASP relaxed seven defect structures with PBEsol, and then, with r²SCAN, the best at each charge that the defect held. A relaxation stops, often at its first step in the second functional, once it is predicted to gain under 4 meV more in the first or 8 meV in the second, and that gain is counted. One that runs out of steps may have up to 50 meV left. The size correction (after Kumagai and Oba) uses a static permittivity of 21. Of two sites it is on the one that is lowest at a charge of +2, by 1.44 eV in PBEsol. Its other charges were started only there, and on another site its levels may differ.", "In our tests on nine oxides of Zn, Cd or main-group metals, DD-RSH-CAM's gap was always wider than the measured one, by 0.7 eV on average. So this gap may be too wide, and levels may lie nearer one edge or both than is given.", "The remaining notes are on the crystal's structure and ground state.", "The gap in r²SCAN is typically 20 to 30% too narrow, by our tests."], "caution": "Some of these results are doubtful; see the notes after them.", "structure": {"origin_choice": 2, "cell": {"a": 10.3}, "sites": [["Lu", "16c", 0, 0, 0], ["Sn", "16d", 0.5, 0.5, 0.5], ["O", "8a", 0.125, 0.125, 0.125], ["O", "48f", 0.4098, 0.125, 0.125]], "relaxed_in": "r²SCAN", "starting_structure": "a calculated one from the Materials Project"}, "values": {"host_band_gap_eV": 5.64, "stable_charges": [2, 0], "further_charges_may_be_stable": true, "transition_levels": [{"charges": "+2/0", "above_valence_band_eV": 3.43, "below_conduction_band_eV": 2.21}]}, "ground_state": {"method": "r²SCAN", "program": "our DFT code", "energy_above_hull_meV_per_atom": 0, "magnetic_order": "none"}, "notes_on_the_results": {"notes": ["VASP then ran DD-RSH-CAM on three of the defect's structures and on the perfect cell, with the atoms held. Those are the states that were stable in r²SCAN or might become so, and the hybrid hasn't tested any other charge. The valence-band top is the perfect cell's highest level, moved by r²SCAN's step from its k-point to the true top, and the gap of 5.6 eV is DD-RSH-CAM's by our DFT code. These values leave out spin–orbit coupling, which narrows the ground state's gap by 0.02 eV. DD-RSH-CAM's share of exact exchange falls from 100% at short range to 25% at long range, which is the inverse of the crystal's electronic permittivity, and is half way between at 0.3 Å.", "As the Fermi level rises through the gap, the defect's charge goes from +2 to 0. (+2/0) lies 3.43 eV above the valence-band top and 2.21 eV below the conduction-band bottom. It takes more than one electron at once (negative U), and there the charge +1 lies 0.15 eV higher. No negative state was found to be stable in the gap.", "Counting from the valence-band top, the study from r²SCAN's energies, in HSE06's gap of 4.4 eV, has (+2/0) at 2.44 eV. That puts (+2/0) 1.98 eV below HSE06's conduction-band bottom.", "At a charge of +2, its 2 nearest Sn (at first 2.04 Å away) move about 0.15 Å outwards, and its 2 nearest Lu (at first 2.45 Å away) move about 0.25 Å outwards. At a charge of 0, its 2 nearest Sn (at first 2.04 Å away) move about 0.2 Å inwards, and its 2 nearest Lu (at first 2.45 Å away) move about 0.25 Å outwards.", "No run was made at a negative charge, since the search stops where PBEsol shows no level of the defect's own for more electrons, so such a state isn't ruled out."]}, "run_times": {"this_property": ["Our DFT code, r²SCAN DFPT permittivity and Born charges with their ground state (22 atoms, 4×4×4 k-mesh, further k-points of its own for the field's response): 29 s on 4 vCPUs (Intel Xeon 6975P-C).", "Our DFT code, RPA@r²SCAN dielectric matrix at one q-point with its ground state (22 atoms, 4 k-points, 1,140 empty bands, 150 eV screening cutoff): 30 s on 16 vCPUs (AMD EPYC).", "Our DFT code, DD-RSH-CAM single point (22 atoms, 3×3×3 k-mesh): 39 s on 16 vCPUs (AMD EPYC).", "Our DFT code, r²SCAN single point (22 atoms, 4×4×4 k-mesh): 11 s on 4 vCPUs (AMD EPYC).", "Our DFT code, HSE06 single point (22 atoms, 3×3×3 k-mesh): 21 s on 16 vCPUs (AMD EPYC).", "Our DFT code, r²SCAN single point with band energies (22 atoms, 4×4×4 k-mesh, bands at 4 k-points): 11 s on 4 vCPUs (AMD EPYC).", "Our DFT code, r²SCAN DFPT Γ-point phonons, permittivity and Born charges with their ground state (22 atoms, 4×4×4 k-mesh, further k-points of its own for the field's response): 65 s on 16 vCPUs (AMD EPYC).", "pydefect, finite-size charge corrections, 9 runs: 2 to 4 s each on 4 vCPUs, summing to 28 s.", "Its runs, timed or not, include those on the perfect crystal, and the semilocal search for the defect's structures."]}}